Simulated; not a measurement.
{"formula": "SrCo4O8", "space_group": "C2/m", "property": "phonon spectrum", "method": {"name": "harmonic phonons by finite displacements in r²SCAN+U", "program": "The DFT code for the forces and phonopy 4.13 for the interpolation, with our own scripts for the force constants and sums", "known_error": "In our tests of r²SCAN on magnetic insulators, mostly with a U, the highest optical frequency at Γ, without any longitudinal shift, was typically 1% from the measured one and at worst 35% (17 crystals), and the entropy, which lacks the spins' part, up to 22% too low (4)."}, "notes": ["The force constants are from frozen waves at 6 distinct wavevectors, on a superlattice that is at least 11 Å across.", "The LO–TO splitting is from Born charges and ε∞ found by perturbation theory with PBEsol+U, on the crystal as relaxed in PBEsol+U, with a U of 3.32 eV on Co, so the longitudinal modes and the highest frequency are less sure than the rest.", "The optical frequencies at Γ are without the shift of the longitudinal modes.", "The sums over the modes are given whether or not the crystal survives to each temperature, and leave out anharmonicity, thermal expansion and the spins' part.", "An instability between the calculated wavevectors could be missed, as could a weak one to a uniform strain.", "The Debye temperature is that of a Debye spectrum with the same mean frequency, and can lie far from the usual one, which rests on the sound waves.", "Wavevectors q are in the reciprocal axes of the conventional cell.", "The remaining notes are on the crystal's structure and ground state.", "In our tests on oxides, the gap in r²SCAN with a U missed measured ones by 0.5 eV on average, and was about as often too wide as too narrow.", "r²SCAN+U can choose the wrong magnetic order, or give one to a crystal that really has none.", "With a U, an order of the d orbitals can distort a crystal far more than it really does."], "caution": "Some of these results are doubtful; see the notes after them.", "values": {"has_imaginary_modes": false, "highest_frequency_cm-1": 681, "optical_frequencies_at_gamma_cm-1": [83, 93, 186, 260, 263, 265, 298, 307, 310, 420, 426, 427, 428, 445, 447, 447, 477, 483, 508, 516, 542, 547, 550, 560, 560, 567, 577, 581, 587, 597, 599, 601, 601, 613, 622, 626], "highest_longitudinal_frequency_at_gamma_cm-1": 677, "frequencies_at_zone_boundary_cm-1": {"q = (0, 0, 1/2)": [42, 46, 80, 92, 106, 214, 262, 265, 268, 298, 307, 310, 420, 425, 428, 430, 443, 446, 447, 475, 480, 506, 512, 542, 547, 552, 560, 562, 568, 581, 582, 592, 596, 598, 602, 604, 613, 618, 666], "q = (1/2, 1/2, 1/2)": [72, 82, 138, 142, 175, 182, 188, 238, 239, 270, 287, 329, 339, 376, 394, 456, 462, 502, 507, 515, 516, 520, 523, 536, 536, 546, 546, 559, 562, 564, 567, 571, 573, 580, 602, 612, 622, 655, 667], "q = (1, 0, 0)": [72, 88, 134, 135, 175, 184, 186, 240, 240, 271, 286, 328, 337, 384, 403, 437, 472, 479, 507, 513, 516, 517, 533, 536, 547, 550, 554, 556, 557, 562, 568, 569, 579, 582, 594, 607, 632, 639, 674], "q = (1/2, 1/2, 0)": [78, 94, 118, 151, 174, 182, 187, 238, 239, 269, 285, 329, 340, 377, 394, 455, 465, 501, 505, 516, 516, 521, 522, 532, 537, 540, 549, 560, 561, 563, 567, 575, 576, 581, 591, 613, 618, 674, 677], "q = (1, 0, 1/2)": [83, 89, 111, 151, 173, 182, 184, 241, 242, 272, 284, 328, 338, 384, 402, 440, 470, 479, 507, 516, 517, 518, 529, 531, 544, 548, 551, 553, 562, 562, 565, 566, 575, 582, 599, 607, 625, 658, 681]}, "dispersion_cm-1": {"(ζ, 0, 0)": {"ζ = 0": [0, 0, 0, 88, 93, 191, 261, 263, 265, 298, 307, 310, 420, 426, 427, 429, 445, 447, 447, 477, 483, 508, 516, 542, 550, 553, 560, 560, 568, 581, 587, 589, 597, 599, 601, 601, 622, 626, 670], "ζ = 1/2*": [53, 68, 86, 110, 150, 182, 224, 250, 253, 263, 309, 322, 373, 404, 409, 448, 455, 462, 481, 492, 501, 517, 525, 540, 542, 552, 553, 557, 564, 571, 575, 576, 588, 590, 607, 613, 623, 635, 671], "ζ = 1": [72, 88, 134, 135, 175, 184, 186, 240, 240, 271, 286, 328, 337, 384, 403, 437, 472, 479, 507, 513, 516, 517, 533, 536, 547, 550, 554, 556, 557, 562, 568, 569, 579, 582, 594, 607, 632, 639, 674]}, "(0, ζ, 0)": {"ζ = 0": [0, 0, 0, 83, 99, 186, 260, 263, 266, 298, 308, 310, 421, 426, 427, 429, 445, 447, 447, 477, 483, 508, 516, 542, 547, 554, 560, 564, 567, 577, 581, 593, 597, 599, 601, 613, 622, 626, 677], "ζ = 1/2*": [74, 92, 97, 159, 176, 183, 195, 245, 252, 254, 271, 323, 351, 376, 404, 460, 460, 497, 498, 514, 517, 521, 521, 525, 535, 536, 551, 560, 561, 562, 575, 577, 581, 590, 594, 608, 641, 651, 675], "ζ = 1": [72, 88, 134, 135, 175, 184, 186, 240, 240, 271, 286, 328, 337, 384, 403, 437, 472, 479, 507, 513, 516, 517, 533, 536, 547, 550, 554, 556, 557, 562, 568, 569, 579, 582, 594, 607, 632, 639, 674]}, "(0, 0, ζ)": {"ζ = 0": [0, 0, 0, 83, 93, 230, 261, 265, 272, 298, 307, 310, 420, 426, 427, 429, 445, 447, 448, 477, 483, 508, 516, 542, 547, 550, 560, 560, 567, 577, 581, 587, 597, 599, 601, 601, 613, 622, 662], "ζ = 1/4*": [28, 32, 71, 82, 92, 224, 261, 265, 269, 298, 307, 310, 420, 425, 428, 429, 444, 446, 447, 476, 482, 507, 514, 542, 547, 552, 560, 561, 568, 579, 581, 590, 596, 598, 602, 602, 613, 620, 664], "ζ = 1/2": [42, 46, 80, 92, 106, 214, 262, 265, 268, 298, 307, 310, 420, 425, 428, 430, 443, 446, 447, 475, 480, 506, 512, 542, 547, 552, 560, 562, 568, 581, 582, 592, 596, 598, 602, 604, 613, 618, 666]}}, "density_of_states": {"bin_width_cm-1": 40, "percent_of_modes": [0, 3, 5, 3, 5, 4, 6, 4, 3, 3, 3, 6, 11, 15, 17, 8, 4, 0]}, "mean_frequency_cm-1": 429, "mean_frequency_by_element_cm-1": {"Sr": 118, "Co": 356, "O": 505}, "debye_temperature_of_the_mean_frequency_K": 823, "widest_gap_cm-1": 0, "zero_point_energy_meV_per_atom": 79.8, "vibrational_free_energy_meV_per_atom": {"50 K": 80, "100 K": 79, "200 K": 73, "298 K": 61, "600 K": -9, "1000 K": -156}, "vibrational_entropy_J_per_K_mol_atoms": {"50 K": 0.9, "100 K": 3.1, "200 K": 8.8, "298 K": 14.7, "600 K": 28.9, "1000 K": 40.9}, "isochoric_heat_capacity_J_per_K_mol_atoms": {"50 K": 1.8, "100 K": 4.9, "200 K": 12.3, "298 K": 17.3, "600 K": 22.6, "1000 K": 24.0}, "isochoric_specific_heat_at_298_K_J_per_g_K": 0.498, "mean_on_site_force_constant_N_per_m": {"Sr": 90, "Co": 533, "O": 255}, "rms_displacement_along_one_axis_at_298_K_Å": null, "rms_displacement_along_one_axis_at_0_K_Å": null, "rms_displacement_by_axis_at_298_K_Å": null}, "structure": {"cell": {"a": 9.692, "b": 5.626, "c": 6.654, "beta": 117.9}, "sites": [["Sr", "2a", 0, 0, 0], ["Co", "2c", 0, 0, 0.5], ["Co", "2d", 0, 0.5, 0.5], ["Co", "4f", 0.25, 0.25, 0.5], ["O", "4i", 0.2214, 0, 0.662], ["O", "4i", 0.2776, 0, 0.3325], ["O", "8j", 0.0327, 0.25, 0.3344]], "relaxed_in": "r²SCAN+U (U = 2.3 eV on Co)", "starting_structure": "a calculated one, made by putting other elements into a structure from the Materials Project or the Crystallography Open Database and relaxing it with the learned potential PET-OMat"}, "ground_state": {"method": "r²SCAN+U", "program": "dft", "energy_above_hull_meV_per_atom": 29, "magnetic_order": "antiferromagnetic"}, "notes_on_the_results": {"notes": ["No mode is imaginary at the wavevectors that were calculated. Between them the interpolation dips to 8i cm⁻¹ in a few modes, which is probably its own error.", "The zone's boundary is listed only where a wave doubles the cell. The softest mode there has 66% of its kinetic energy on Co and 34% on O, and moves the atoms mostly along a.", "The spectrum has no gap wider than 6 cm⁻¹.", "The displacements are unsettled and may be far off, and the sums at 50 to 200 K are less sure than the rest, since they rest on the longest waves, which the interpolation makes too soft.", "The forces are those of its calculated antiferromagnetic order at 0 K.", "Its d or f orbitals are ordered, and how its modes split depends on which of their states the search found.", "The dispersion's lines are in the reciprocal axes of the conventional cell, and run from Γ up to the wave that doubles the primitive cell. A point with * is interpolated, which is least sure for the lowest branches, and can make a real mode imaginary. At ζ = 0 the longitudinal modes have their shift for that direction. Here the interpolation may well make the lowest modes too soft.", "The remaining notes are on the crystal's structure and ground state.", "The crystal's relaxation began in space group R-3m with 13 atoms in the primitive cell, and didn't keep that symmetry."]}, "run_times": {"this_property": ["r²SCAN+U single point, 114 runs (spin-polarised): from 24 s (13 atoms, 192 k-points) to 2.6 min (26 atoms, 96 k-points) on 16 vCPUs, summing to 2.7 h.", "PBEsol+U single point, 4 runs (13 atoms, spin-polarised): from 8 s (36 k-points, light settings) to 18 s (60 k-points) on 4 vCPUs (AMD EPYC), summing to 49 s.", "PBEsol+U single point, 2 runs (13 atoms, spin-polarised): 16 s (240 k-points) and 20 s (288 k-points) on 16 vCPUs (AMD EPYC).", "PBEsol+U search for the lowest filling of the orbitals, 2 runs (13 atoms, 16 k-points, spin-polarised, light settings): 10 to 52 s each on 4 vCPUs.", "PBEsol+U relaxation (13 atoms, 5×5×5 k-mesh, spin-polarised, 6 steps): 17 s on 16 vCPUs (AMD EPYC).", "PBEsol+U single point with band energies, 2 runs (13 atoms, 240 k-points, spin-polarised): 14 s (bands at 24 k-points) and 37 s (bands at 422 k-points) on 16 vCPUs (AMD EPYC).", "PBEsol+U DFPT permittivity and Born charges with their ground state (13 atoms, 144 k-points, further k-points of its own for the field's response, spin-polarised): 1.8 min on 16 vCPUs (AMD EPYC).", "phonopy, phonon spectrum and thermal properties from given force constants (13 atoms): 4 s on 4 vCPUs (AMD EPYC).", "phonopy, phonon density of states from given force constants (13 atoms): 3 s on 4 vCPUs (AMD EPYC).", "phonopy, phonon dispersion from given force constants (13 atoms): 2 s on 4 vCPUs (AMD EPYC).", "Together these used 44 vCPU-hours."]}}